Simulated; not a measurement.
{"formula": "FeRh2Cu2", "space_group": "R-3m", "property": "electric field gradients and quadrupole couplings", "method": {"name": "r²SCAN", "program": "dft", "known_error": "In our tests on 74 crystals, none a known magnet or with a U, 83 quadrupole couplings lay typically 10% from the measured ones, but small ones can be far off, and in four salts with nearly degenerate d orbitals Fe's Mössbauer splittings were mostly 1.6 to 3 times too large."}, "notes": ["The gradients are for atoms at rest. Vzz is the tensor's principal value of largest size. A coupling is the size of eQVzz/h, for the isotope's tabulated quadrupole moment Q (Stone, IAEA, INDC(NDS)-0833, 2021).", "The gradients are those of the magnetic state, whose order, uneven filling of the orbitals or slight distortion can give a site a gradient or an asymmetry that the structure's symmetry forbids. Where it makes a site's atoms differ, the largest is given. An NQR line leaves out the hyperfine field of that order, which would split it.", "The remaining notes are on the crystal's structure and ground state.", "r²SCAN puts the magnetic metals Cr, Fe and Co too low in energy beside many of their compounds, so one that has been made can seem unstable, most of all where that element is among its competing phases.", "r²SCAN can give a metal moments that are too large, or that the real one lacks, and can choose the wrong order."], "caution": "Some of these results are doubtful; see the notes after them.", "structure": {"cell": {"a": 4.142, "c": 12.9}, "sites": [["Fe", "3a", 0, 0, 0], ["Rh", "6c", 0, 0, 0.3978], ["Cu", "6c", 0, 0, 0.1918]], "relaxed_in": "r²SCAN", "starting_structure": "a calculated one from the Alexandria database"}, "values": {"sites": {"Fe": {"Vzz_1e21_V_per_m2": 1.98, "asymmetry": 0.0}, "Rh": {"Vzz_1e21_V_per_m2": 1.58, "asymmetry": 0.0}, "Cu": {"Vzz_1e21_V_per_m2": 1.97, "asymmetry": 0.0, "Vzz_axis": "along c (along its bonds to Fe and Rh)", "isotope": "63Cu", "quadrupole_coupling_size_MHz": 10.5, "highest_NQR_line_MHz": 5.24}}}, "ground_state": {"method": "r²SCAN", "program": "dft", "energy_above_hull_meV_per_atom": 98, "magnetic_order": "ferromagnetic"}, "notes_on_the_results": {"notes": ["By Löwdin's projections, Cu's d orbitals hold 9.74 electrons, and dxy + dx²−y² − (dxz + dyz)/2 − dz² is +0.03, with z along the axis of Vzz. These counts move charge from anions to cations, so they compare only between sites with like neighbours, and to about 0.03 electron. A positive imbalance makes Vzz more positive, but uneven p orbitals, which aren't counted, often outweigh it.", "At Fe and Rh, a coarser mesh of k-points may change the gradient by up to a quarter, or by 0.04 × 10²¹ V/m² where it is small.", "The remaining notes are on the crystal's structure and ground state.", "The ground state leaves out spin–orbit coupling, which is strong on Rh, and can change or remove the moments, and with them the order and any gap."]}, "run_times": {"this_property": ["r²SCAN single point with electric field gradients, 2 runs (5 atoms, spin-polarised): 41 s (6,400 k-points) and 46 s (2,700 k-points) on 16 vCPUs.", "r²SCAN single point (5 atoms, 1,600 k-points, spin-polarised): 85 s on 4 vCPUs (Intel Xeon).", "Together these used 29 vCPU-minutes."]}}